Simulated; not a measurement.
{"formula": "DyRhGe2", "space_group": "Immm", "property": "optical response and colour of a metal", "method": {"name": "r²SCAN", "program": "our DFT code", "known_error": "In our tests on 21 metals, its reflectance near 633 nm missed the measured one by 4 percentage points in the median, but by 19 to 28 in copper, TiN and AuAl₂, and in an earlier test by 38 in VN."}, "notes": ["The spectrum is that of independent particles, without local fields or spin–orbit coupling. The free electrons' damping isn't calculated, but taken as 0.1 eV. The transitions between bands are smeared by 0.1 eV, and their lifetimes, which would smooth peaks and dips, are left out.", "A reflectance is a flat surface's at normal incidence, and the colour is that of its mirror reflection in daylight. They and ε are means over polarisations. The film is free-standing and has that mean ε, and the sunlight is AM1.5G. The sphere is far smaller than the wavelength, and a value for a range is a mean over photon energy.", "The 4f electrons of Dy are held in the core, so every transition from or to them is missing.", "The lowest plasmon is taken as the first energy at which ε₁ rises through zero with an ε₂ under 2, or under 5 if that zero is sharp. The strongest peak of energy loss can lie far higher. Over 8 eV ε₁ often grazes zero, so the plasmon can be many eV wide, and another zero could have counted. Its energy hasn't been tested against measurement.", "The remaining notes are on the crystal's structure and ground state.", "Dy is calculated as trivalent, with its 4f electrons held in the core, so their moment and levels are left out. Its PAW file is pslibrary's, regenerated with an added f projector that was set by agreement with VASP."], "caution": "The crystal's structure or ground state is in some doubt; see the notes after the results.", "structure": {"cell": {"a": 4.263, "b": 8.846, "c": 15.866}, "sites": [["Dy", "4g", 0, 0.2357, 0], ["Dy", "4i", 0, 0, 0.2061], ["Rh", "8l", 0, 0.2481, 0.3536], ["Ge", "4i", 0, 0, 0.4214], ["Ge", "4j", 0.5, 0, 0.0774], ["Ge", "8l", 0, 0.3464, 0.1982]], "relaxed_in": "r²SCAN", "starting_structure": "a calculated one from the Open Quantum Materials Database"}, "values": {"unscreened_plasma_energy_of_free_electrons_eV": 3.28, "least_unscreened_plasma_energy_over_polarisations_eV": 1.94, "polarisation_of_plasmon_and_onset": "along a", "lowest_plasmon_eV": 17.06, "interband_onset_eV": null, "reflectance_percent": {"450 nm": 46, "550 nm": 45, "633 nm": 46, "650 nm": 47}, "permittivity_at_633_nm": {"ε1": 5.0, "ε2": 16}, "interband_ε2": {"0.5 eV": 46, "0.75 eV": 30, "1 eV": 26, "1.25 eV": 22, "1.5 eV": 19, "2 eV": 16, "3 eV": 12, "5 eV": 10}, "colour_CIELAB": {"L*": 74, "a*": 0, "b*": 0, "C*": 0}, "sunlight_absorbed_by_an_opaque_piece_percent": 49, "daylight_through_a_10_nm_film_percent": 27, "width_of_hyperbolic_range_eV": 0.0, "absorption_of_a_small_sphere_in_water_um2_per_um3": {"400 to 700 nm": 14, "700 to 1350 nm": 6.6}, "mean_interband_ε2_from_800_to_2500_nm": 27}, "ground_state": {"method": "r²SCAN", "program": "our DFT code", "energy_above_hull_meV_per_atom": 0, "magnetic_order_without_4f_moments": "none"}, "notes_on_the_results": {"notes": ["The free electrons' plasma energy is 3.28 eV (4.9 along a, 1.9 along b and 2.2 along c). The plasmon is given for light polarised along a, where the crystal conducts best. That polarisation's ε₁ first rises through zero at 1.33 eV, but with an ε₂ of 11 that is too damped to count as a plasmon. The lowest zero that is sharp, or has little loss, is the plasmon at 17.06 eV.", "For light polarised along a, the ε₂ of the transitions between bands is already over 1 at 0.3 eV, the lowest energy that is looked at, so no onset is given. A clear window, in which it stays under 1 just above the plasmon, is looked for only where the plasmon lies under 5 eV.", "At 633 nm, by axis, ε is 5.0 + 12i along a, 10 + 16i along b and −0.22 + 20i along c. Depending on the polarisation, it reflects 40% along a, 45% along b and 54% along c, a contrast of 14 points.", "The absorption of a small sphere of it in water has no strong, clear peak between 0.5 and 5 eV, but rises to 47 μm² per μm³ by 5 eV. The sphere's plasmon needs ε₁ near −3.5 and a small ε₂.", "From 4.11 eV to 5.54 eV, ε₁ is negative for one polarisation and positive for another, and that is the widest of several such stretches. But to count as hyperbolic it has to be larger in size than ε₂ in both, and no such range is 0.05 eV wide. Within that stretch it comes nearest at 4.84 eV, where ε is 1.6 + 11i along a, −3.3 + 12i along b and 0.07 + 8.7i along c.", "The remaining notes are on the crystal's structure and ground state.", "Learned potentials relaxed some other structures of this formula and put them higher, and DFT didn't calculate them, so one may still be lower."]}, "run_times": {"this_property": ["Our DFT code, r²SCAN single point with independent-particle optics (16 atoms, 225 k-points, 241 bands, k·p interpolation between the k-points): 85 s on 16 vCPUs (AMD EPYC)."]}}